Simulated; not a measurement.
{"formula": "MgGaAlTe2Se2", "space_group": "P1", "property": "second-order optical susceptibility", "method": {"name": "r²SCAN perturbation theory to third order, for the electrons at low frequency with the ions held, on the structure from r²SCAN+rVV10", "program": "The DFT code, with our own scripts for the figures over directions", "known_error": "In our tests on 17 crystals with gaps over 1.5 eV in r²SCAN, a main entry was typically 15% from the one measured with infrared light and at worst 3 times it, in NaNO₂, and small entries were far rougher."}, "notes": ["The response has local fields but no excitons, and keeps r²SCAN's own gap, which is about 2.2 eV on its k-mesh, though a mesh can miss the band edges.", "d is half of χ⁽²⁾, in Voigt's notation with x along a, y along b and z normal to both. Symmetry, and Kleinman's at low frequency, gives the entries that aren't listed, and all change sign in the inverted crystal.", "A powder's d is Kurtz and Perry's root mean square over orientations, which ignores phase matching. The largest d is a size, without its sign.", "The values leave out spin–orbit coupling.", "The remaining notes are on the crystal's structure and ground state.", "The gap in r²SCAN+rVV10 is typically 20 to 30% too narrow, by our tests."], "structure": {"cell": {"a": 5.929, "b": 5.993, "c": 6.935, "alpha": 114.31, "beta": 114.51, "gamma": 90.22}, "sites": [["Mg", "1a", 0, 0, 0], ["Ga", "1a", 0.5007, 0.4612, 0.0058], ["Al", "1a", 0.7255, 0.2263, 0.5034], ["Te", "1a", 0.1303, 0.5826, 0.7235], ["Te", "1a", 0.8858, 0.8428, 0.2822], ["Se", "1a", 0.3891, 0.3687, 0.2694], ["Se", "1a", 0.5996, 0.1052, 0.7407]], "relaxed_in": "r²SCAN+rVV10", "starting_structure": "a calculated one from the Open Quantum Materials Database"}, "values": {"powder_d_pm_per_V": 31.1, "largest_d_with_pump_and_harmonic_polarised_alike_pm_per_V": 57.2, "light_polarised_for_that_d": "at θ = 52° from z and φ = −55° from x", "d_pm_per_V": {"d14": 33.7, "d23": 12.9, "d22": 11.3, "d32": -8.19, "d12": -4.56, "d33": -4.39, "d31": 3.31, "d11": 2.83, "d16": -1.83, "d13": -1.26}, "refractive_indices_for_light_polarised": {"at θ = 82° from z and φ = −174° from x": 2.477, "at θ = 71° from z and φ = 93° from x": 2.496, "at θ = 20° from z and φ = −62° from x": 2.573}, "miller_ratio_pm_per_V": 0.205}, "ground_state": {"method": "r²SCAN+rVV10", "program": "dft", "energy_above_hull_meV_per_atom": 45, "magnetic_order": "none"}, "notes_on_the_results": {"notes": ["Miller's ratio is the powder's d over the cube of the mean linear susceptibility. The run bounds its own numerical error at 0.05 pm/V in an entry of d."]}, "run_times": {"this_property": ["r²SCAN DFPT Raman tensors and χ⁽²⁾ with their ground state (7 atoms, 4×4×4 k-mesh, 180-point k-mesh for the density and further k-points of its own for the field's response): 3.3 min on 16 vCPUs (AMD EPYC)."]}}